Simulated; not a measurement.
{"formula": "Ta3N5", "space_group": "Cmcm", "property": "dielectric response", "method": {"name": "r²SCAN perturbation theory, at 0 K", "program": "dft", "known_error": "In our tests against measurements, in r²SCAN, electronic permittivities over 5, in transition metals' compounds, were typically 16% too high (12 crystals), and static ones over 40 were from 6 to 130% too high, the largest worst (8, mostly measured at room temperature)."}, "notes": ["The indices and the reflectance, at normal incidence, hold well below the gap and above the vibrations, and the polarisability is by Clausius and Mossotti's relation. A single permittivity is a mean over directions, and the single index and the reflectance follow from the mean electronic permittivity. The principal indices are listed lowest first, and the birefringence is their spread.", "Tensors have x along a and y in the plane of a and b, and a Born tensor is that of the atom at its site's listed position, with a row for each direction of the field. An element's sites are numbered in the structure's order.", "The listed frequencies are harmonic, at Γ and transverse, with each degenerate set given once. Stability away from Γ wasn't calculated.", "The values leave out spin–orbit coupling.", "The remaining notes are on the crystal's structure and ground state.", "The gap in r²SCAN is typically 20 to 30% too narrow, by our tests."], "structure": {"cell": {"a": 3.873, "b": 10.261, "c": 10.296}, "sites": [["Ta", "4c", 0, 0.1968, 0.25], ["Ta", "8f", 0, 0.1333, 0.56], ["N", "4c", 0, 0.763, 0.25], ["N", "8f", 0, 0.047, 0.1188], ["N", "8f", 0, 0.3079, 0.0741]], "relaxed_in": "r²SCAN", "starting_structure": "a measured one from the Crystallography Open Database"}, "values": {"static_permittivity": 42.6, "electronic_permittivity": 9.44, "ionic_permittivity": 33.2, "refractive_index": 3.07, "principal_refractive_indices": [3.013, 3.101, 3.102], "birefringence": 0.088, "reflectance_below_the_gap": 0.259, "electronic_polarisability_Å3_per_formula_unit": 18.0, "static_permittivity_tensor": [[33.5, 0, 0], [0, 38.0, 0], [0, 0, 56.4]], "electronic_permittivity_tensor": [[9.62, 0, 0], [0, 9.61, 0], [0, 0, 9.08]], "born_charges_e": [{"site": "Ta1", "mean": 7.46, "tensor": [[7.09, 0, 0], [0, 6.59, 0], [0, 0, 8.68]]}, {"site": "Ta2", "mean": 6.83, "tensor": [[7.11, 0, 0], [0, 7.67, 0.75], [0, 0.61, 5.72]]}, {"site": "N1", "mean": -4.34, "tensor": [[-6.3, 0, 0], [0, -2.65, 0], [0, 0, -4.08]]}, {"site": "N2", "mean": -4.04, "tensor": [[-1.07, 0, 0], [0, -6.25, -0.71], [0, -1.42, -4.78]]}, {"site": "N3", "mean": -4.35, "tensor": [[-6.43, 0, 0], [0, -3.39, 0.39], [0, 0.15, -3.24]]}], "infrared_active_frequencies_cm-1": [89, 120, 156, 183, 199, 271, 307, 319, 321, 400, 462, 515, 546, 587, 693, 694, 782, 853], "permittivity_that_each_adds": [3.31, 0.04, 0.37, 0.06, 1.88, 6.4, 1.17, 6.59, 3.76, 1.32, 6.7, 0.63, 0.26, 0.04, 0.02, 0.04, 0.13, 0.45], "other_optical_frequencies_cm-1": [87, 89, 98, 103, 122, 127, 139, 170, 190, 232, 250, 269, 286, 408, 470, 501, 520, 528, 541, 558, 588, 608, 614, 702, 744, 867, 897], "highest_polar_longitudinal_frequency_cm-1": 954}, "measured": ["Measured on Ta3N5 (orthorhombic Ta3N5, Cmcm): highest zone-centre phonon 910 cm⁻¹ (film, 300 K, Raman spectroscopy)."], "ground_state": {"method": "r²SCAN", "program": "dft", "energy_above_hull_meV_per_atom": 0, "magnetic_order": "none"}, "notes_on_the_results": {"notes": ["Of the 33.2 that the ions add to the mean permittivity, 6.70 comes from the vibration at 462 cm⁻¹ (kinetic energy 94% N), 6.59 from that at 319 cm⁻¹ (91% N) and 6.40 from that at 271 cm⁻¹ (86% N and 14% Ta). The lowest vibration that adds 0.1 or more is at 89 cm⁻¹ (93% Ta), and adds 3.31. The polar vibrations' mean frequency, weighted by what each adds and taken over inverse squares, is 213 cm⁻¹.", "The lowest optical vibration's kinetic energy is 93% Ta, and the highest one's 100% N.", "The structure's symmetry forbids piezoelectricity."]}, "run_times": {"this_property": ["r²SCAN DFPT Γ-point phonons, permittivity and Born charges with their ground state (16 atoms, 80 k-points, 448-point k-mesh for the field's response in a reduced basis): 3.9 min on 16 vCPUs (AMD EPYC)."]}}